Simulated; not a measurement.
{"property": "migration barrier of a dopant or an impurity", "host": "InP", "host_structure": "zinc-blende", "guest": "C", "defect": "interstitial C", "charge": 0, "unpaired_electrons": 2, "choice_of_charge": "A rough first look in r²SCAN tried the charges +4, +2, 0 and −2. This one was taken as the lowest of those over part of the gap. It needn't be the stable one at a given Fermi level.", "definition": "The highest point of the lowest path that was found on which the guest can travel without end in at least one direction, counted from the defect's lowest form (a form is a relaxed local minimum), at a fixed charge and spin. As for diffusion in equilibrium, the path needn't pass through that form, though a guest that starts there has to get out of it first. The guest may take a host atom's site while that atom stays beside it (within 3.3 Å for the lowest form, unless the path has a lower one, and about 4.7 Å on the way, or 0.3 Å more in the larger cell). It leaves out the energy to form the defect, and any trapping at others.", "method": "Plane-wave PAW DFT in our DFT code, on the host's r²SCAN lattice, with the supercell fixed and all atoms free. Forms were relaxed from many starts and joined by climbing-image elastic bands, in r²SCAN at 420 eV, in 64 sites with 2×2×2 k-points. The search then went on from its low forms and hops in 216 sites with one mean-value k-point. In all it took 201 relaxations and 151 bands in r²SCAN. r²SCAN's barrier is from single points on the deciding structures, at 520 eV with 2×2×2 k-points. HSE06's adds to each of those the change from r²SCAN to HSE06 in the 64-site cell, where both relaxed the forms and the bands. HSE06 had no search of its own. The number of unpaired electrons was held, and a path on which it changes could be lower. There is no zero-point, thermal, spin–orbit or added dispersion term.", "known_errors": "Against measured barriers of interstitials, r²SCAN missed 13 in covalent semiconductors, mostly silicon, by 0.11 eV on average (at worst 0.75 too low); 5 of H, Li and He in TiO₂, SnO₂ and In₂O₃ by 0.42 eV on average (at worst 1.15 too low); and 10 loosely measured ones, most in nitrides, by 0.43 eV on average (at worst 1.15 too low). HSE06 did about as well. None was of a halogen or in HfO₂, ZrO₂ or Al₂O₃, and a measured barrier can include trapping or be along a harder direction. The search can miss a lower form or path. A second one, with other random starts and twice the effort, moved 3 of 97 barriers by over 0.1 eV. VASP, on the same structures, came within 0.02 eV of 18 r²SCAN barriers of closed-shell defects in hosts with a gap, on average, and 0.11 at worst.", "doubts": ["Some of these results are doubtful; see the notes after them."], "migration_barrier_eV": {"r2SCAN": 1.26, "HSE06": 1.32}, "r2SCAN_barrier_is_for_travel": "in all three dimensions", "directions": {"about": "These are r²SCAN's as relaxed, and those by extent count from form A. Directions and planes are in the conventional cell, and stand for their equivalents, which together may span more dimensions than one path does. All but the lowest had a lighter search, and so are upper bounds.", "r2SCAN_barriers_by_extent_of_travel_eV": {"in all three dimensions": 1.25}}, "path": {"about": "Structures and energies here are r²SCAN's as relaxed, before the final single points, and energies count from form A. A letter stands for all of a form's copies by symmetry, and a hop may be taken either way. Up to five of the lowest forms are listed, with those on the path. Other atoms than those named may lie well off their sites.", "forms": {"A": {"r2SCAN_energy_eV": 0.0, "is": "C 0.9 Å from a site of P. Nearest to the guest are 1 P at 1.70 Å."}, "B": {"r2SCAN_energy_eV": 0.88, "is": "C between the sites. Nearest to the guest are 2 P at 1.75 to 1.78 Å and 1 In at 2.13 Å."}}, "hops": [{"hop": 1, "between": ["A", "B"], "largest_moves": "C by 1.9 Å and P by 1.4 Å", "r2SCAN_energies_along_it_eV": [0.0, 0.13, 0.32, 0.33, 0.66, 1.25, 0.89, 0.92, 0.88], "is_the_highest": true}, {"hop": 2, "between": ["B", "A"], "largest_moves": "C by 1.2 Å", "r2SCAN_energies_along_it_eV": [0.88, 1.25, 0.71, 0.39, 0.3, 0.15, 0.01, 0.0]}], "a_sequence_of_hops_that_repeats": [1, 2], "at_the_highest_saddle": "Nearest to the guest are 1 P at 1.73 Å and 1 In at 2.08 Å."}, "other_spins_with_energies_over_this_lowest_form": [{"unpaired_electrons": 0, "is_a_closed_shell": true, "lowest_form_eV": {"r2SCAN": 0.34, "HSE06": 0.29}, "top_of_its_path_eV": {"r2SCAN": 1.05, "HSE06": 1.12}}], "r2SCAN_as_relaxed_by_sites_in_the_supercell_eV": {"64": 1.26, "216": 1.25, "64, for the larger cell's form and saddle": 1.26}, "structures": {"about": "The cells are the host's r²SCAN ones. The atoms are those within 4.5 Å of the guest, in Å from it, as r²SCAN relaxed them. The saddle needn't lie beside the lowest form.", "space_group": "F-43m (216)", "conventional_cell_ang": [[5.907, 0.0, 0.0], [0.0, 5.907, 0.0], [0.0, 0.0, 5.907]], "supercell_ang": [[0.0, -17.722, 0.0], [-17.722, 0.0, 0.0], [0.0, 0.0, -17.722]], "lowest_form": ["C 0.00 0.00 0.00", "P 1.69 0.13 -0.13", "In -0.77 -1.43 1.43", "In -0.80 1.44 -1.44", "In 2.67 1.64 1.64", "In 2.67 -1.64 -1.64", "P -2.11 -3.02 -0.02", "P -2.11 0.03 3.02", "P -2.12 -0.03 -3.03", "P -2.12 3.03 0.03", "P 0.88 2.85 -2.85", "In -3.55 -1.50 -1.50", "In -3.55 1.50 1.50", "P 0.89 -2.86 2.86", "P 0.93 -2.95 -2.95", "P 0.93 2.95 2.95"], "highest_saddle": ["C 0.00 0.00 0.00", "P 1.13 0.67 -1.13", "In -0.49 -1.96 0.49", "P -1.60 0.29 1.60", "In 2.68 1.95 0.42", "In -0.42 1.95 -2.69", "In 2.50 -1.11 -2.50", "In -0.36 1.75 3.29", "In -3.29 1.75 0.36", "P -2.03 -2.93 -1.18", "P 1.18 -2.93 2.03", "P 1.11 3.31 1.88", "P -1.88 3.31 -1.11", "In -3.32 -1.18 -2.55", "In 2.55 -1.18 3.32", "P 4.03 0.31 1.84", "P -1.84 0.31 -4.03"]}, "notes_on_the_results": {"doubts": ["If the spin changes on the way, to 0 unpaired electrons, the barrier in r²SCAN could be as low as 1.05 eV. The crossing between the spins wasn't calculated.", "If the spin changes on the way, to 0 unpaired electrons, the barrier in HSE06 could be as low as 1.12 eV. The crossing between the spins wasn't calculated."]}, "warnings_in_any_run_including_those_set_aside": {"cutoff_below_recommended": "The cutoff of 420 eV is below the recommended 500 eV.", "lost_moment": "An atom or the cell lost its initial magnetic moment.", "neb_end_point": "The last end point has a residual force of 0.0559 eV/Å, so the barrier from this end point is underestimated.", "changed_spin": "The magnetic moment of an atom or the cell changed by 0.1 Bohr magnetons between two SCF runs.", "barrier_in_doubt": "The path is highest at an end point, so it has no barrier, to the accuracy of force_tolerance.", "gap_may_close": "At image 6: The band gap may be spurious or overestimated because this calculation uses exact exchange with too few k-points."}, "run_times": ["a first look at one charge, with several r²SCAN relaxations side by side, in our DFT code (65 atoms): 853 s on 16 vCPUs (AMD EPYC).", "a stretch of the search, which is many r²SCAN relaxations and elastic bands, in our DFT code, 15 runs (65 atoms): 797 to 6,914 s each on 16 vCPUs (AMD EPYC, Intel Xeon).", "r²SCAN single point, in our DFT code, 6 runs (65 atoms): 27 to 64 s each on 16 vCPUs (AMD EPYC, Intel Xeon).", "a stretch of the search, which is many r²SCAN relaxations and elastic bands, in our DFT code, 5 runs (217 atoms): 3,543 to 6,609 s each on 32 vCPUs (AMD EPYC, Intel Xeon).", "r²SCAN single point, at the higher cutoff and on the finer mesh, in our DFT code, 2 runs (217 atoms): 465 to 482 s each on 32 vCPUs (AMD EPYC).", "relaxations in r²SCAN and then in HSE06, in our DFT code, 4 runs (65 atoms): 233 to 753 s each on 16 vCPUs (AMD EPYC, Intel Xeon).", "elastic bands in r²SCAN and then in HSE06, with their ends' relaxations, in our DFT code, 2 runs (65 atoms): 1,774 to 4,211 s each on 32 vCPUs (AMD EPYC, Intel Xeon).", "HSE06 single point, in our DFT code, 2 runs (65 atoms): 376 to 455 s each on 16 vCPUs (AMD EPYC).", "r²SCAN single point, at the higher cutoff and on the finer mesh, in our DFT code, 4 runs (217 atoms): 537 to 698 s each on 16 vCPUs (Intel Xeon).", "elastic bands in r²SCAN and then in HSE06, with their ends' relaxations, in our DFT code (65 atoms): 1,446 s on 16 vCPUs (AMD EPYC).", "r²SCAN single points that test a closed shell against spin-polarised states, in our DFT code (217 atoms): 670 s on 32 vCPUs (Intel Xeon).", "r²SCAN and HSE06 single points that test a closed shell against spin-polarised states, in our DFT code, 2 runs (65 atoms): 3,262 to 4,085 s each on 16 vCPUs (AMD EPYC, Intel Xeon)."]}